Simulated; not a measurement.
{"material": "A free film of rock salt (Fm-3m) AlN with (110) faces, 10 layers of cations thick, in a 2×2 cell, at its crystal's own lattice, with 2 × (H2O taken up) on each face of the cell", "series": ["A free film of rock salt (Fm-3m) AlN with (110) faces, 10 layers of cations thick, in a 2×2 cell, at its crystal's own lattice, with n × (H2O taken up) on each face of the cell. What changes is the number n.", "A free film of rock salt (Fm-3m) AlN with (110) faces, 10 layers of cations thick, in a 2×2 cell, at its crystal's own lattice, with both faces ended alike. What changes is the ending."], "method": "Plane-wave PAW DFT in VASP 6.6.1, with static nuclei and a 600 eV cutoff, on a neutral periodic film of Al40N40H8O4 with 14 Å of vacuum and a dipole correction. It was cut from the crystal's r²SCAN+rVV10 structure (indexed on a cell of 4.030, 4.030 and 4.030 Å at 90.0°, 90.0° and 90.0°), with a face of 5.699 × 8.060 Å at 90.0°. Energies are on a 3×1 k-mesh that is shifted off Γ. Levels are on a 3×2 one with Γ, which can miss a band's edge, and so are HSE06's energies, as differences from r²SCAN+rVV10's. One-shot HSE06 is HSE06's energy and levels on r²SCAN+rVV10's orbitals, without self-consistency. There is no vibrational energy, substrate or electrode. The learned potential PET-MAD, with an electrostatic term of ours, relaxed 789 arrangements of a face on 1 cut of the crystal, with the inside held, and then 45 whole films. With its steps, r²SCAN+rVV10 relaxed 8 structures, and this is the lowest that keeps the phase. The others ended +0.10, +0.18, +0.27, +0.35, +0.90, +0.94 and +0.97 eV from it. No larger cell was searched, and no other phase unless the film fell into it. Its cations were cut only as they can be in the face's smallest cell. Every atom was free, with no symmetry. The other functionals' values are single points on that structure and on its crystal's. By our own marks, a film keeps its phase if at most a twentieth of its middle layers' bonds break, as few are new, and as vectors they lie within 0.35 Å of the crystal's on average. A bond that moves by over 1.2 Å counts as broken.", "known_errors": ["r²SCAN+rVV10's adsorption energies of water, with no vibrations, against 10 heats measured on oxides' powders: 39% off on average (our mark is 25%), and 10 are too large in size; the changes between them are 59% off (mark 50%), and 26 of 33 go the right way. This missed our marks.", "r²SCAN+rVV10's adsorption energies of water and ammonia, with no vibrations, against 6 from thermal desorption off single faces of TiO2 and MgO: 24% off on average (our mark is 25%), and 5 are too large in size; the changes between them are 40% off (mark 50%), and 6 of 6 go the right way. This met our marks.", "r²SCAN+rVV10's surface energies with water, against 7 measured on powders: 62% off on average (our mark is 25%), and 0 are too large in size; the changes between them are 92% off (mark 50%), and 13 of 17 go the right way. This missed our marks.", "The crystals' ionisation energies in HSE06, one-shot or self-consistent, against 9 from photoemission on oxides and GaN: 7% off on average (our mark is 10%), and 3 are too large in size; the changes between them are 71% off (mark 50%), and 24 of 27 go the right way. This missed our marks.", "A search with twice the effort, from another seed, found a lower form, by over 0.02 J/m², in 3 of 34 films with an ending or moved ions that keep their phase. The largest gain was 0.09 J/m², or 8% of their mean surface energy.", "The records give the forms so found, but a film with no such start may have missed as much.", "With hydrogen on the faces, the levels depend on which of several nearly tied arrangements is lowest. In 33 of our first 94 watered films with several forms, those within 0.1 eV of each other differed by over 0.5 eV in the vacuum's step, and by up to 1.9 eV, or 30% of an ionisation energy.", "In PBEsol, Quantum ESPRESSO's energies for each area differ from VASP's by 1.1% on average, in 82 of our bare films.", "On average over the 39 of our bare AlN films that had both, one-shot HSE06 differs from self-consistent HSE06 by 0.2% in the energy for each area, +0.12 eV (+1.9%) in the ionisation energy and +0.01 eV (+0.3%) in the gap."], "thickness_at_the_crystal's_density_nm": 1.42, "r²SCAN+rVV10_phase": "Of the 144 bonds that its middle has as cut, it has broken 0, and it has made 0 new. As vectors they lie 0.02 Å from the crystal's. The coordination there is 6.0. So it keeps its phase.", "energies": {"about": "The film's energy over that of its crystal and the gases, for the area of its two faces, so it's their mean. The cell takes up 4 H2O, as free molecules at 0 K.", "surface_energy_J_per_m2": {"r²SCAN+rVV10": 0.452, "r²SCAN": 0.266, "PBEsol": 0.372, "LDA": 0.278, "one-shot HSE06": 0.385, "spread_as_percent_of_the_main_value": 41}, "the_compound's_usual_phase": "wurtzite (P6₃mc)", "the_film's_energy_over_that_phase's_crystal_and_the_gases_meV_per_cation": {"r²SCAN+rVV10": 354.0, "r²SCAN": 369.2, "PBEsol": 260.5, "LDA": 227.9, "one-shot HSE06": 369.6}, "its_own_crystal's_part_of_that_meV_per_cation": {"r²SCAN+rVV10": 289.1, "r²SCAN": 331.0, "PBEsol": 207.2, "LDA": 188.1, "one-shot HSE06": 314.4}, "coverage": "4.35 × (H2O taken up) per nm²", "energy_of_the_change_from_the_bare_film_eV": {"for": "each (H2O taken up)", "r²SCAN+rVV10": -4.823, "r²SCAN": -4.705, "PBEsol": -4.377, "LDA": -4.75, "one-shot HSE06": -4.505, "methods_agree_on_the_sign": "yes"}}, "r²SCAN+rVV10_stress": {"about": "The film's stress beyond its crystal's, as the mean of its two faces. It's positive where a face would shrink, and x is along the cell's first axis.", "surface_stress_N_per_m": {"xx": -3.74, "yy": 4.2, "xy": 0.57}}, "levels_eV": {"the_top's_vacuum_over_the_bottom's": {"r²SCAN+rVV10": 0.0, "r²SCAN": 0.0, "PBEsol": 0.0, "LDA": 0.0}, "about_the_edges": "Against the vacuum beside each face. The film's own edges are its last filled and first empty levels, wherever in the film they lie. The crystal's edges are those of the bulk, placed by the mean potential at the middle layers' cations, so they leave out surface states and confinement.", "the_film's_own_edges": {"r²SCAN+rVV10": {"top": {"ionisation_energy": 3.86, "electron_affinity": 1.26}, "bottom": {"ionisation_energy": 3.87, "electron_affinity": 1.26}, "gap": 2.61}, "one-shot HSE06": {"top": {"ionisation_energy": 4.44, "electron_affinity": 1.14}, "bottom": {"ionisation_energy": 4.44, "electron_affinity": 1.14}, "gap": 3.3}}, "the_crystal's_edges": {"r²SCAN+rVV10": {"top": {"ionisation_energy": 3.84, "electron_affinity": -1.72}, "bottom": {"ionisation_energy": 3.84, "electron_affinity": -1.72}, "gap": 5.56}, "one-shot HSE06": {"top": {"ionisation_energy": 4.39, "electron_affinity": -1.59}, "bottom": {"ionisation_energy": 4.39, "electron_affinity": -1.59}, "gap": 5.98}}, "change_in_the_crystal's_ionisation_energy_from_the_bare_film_as_the_faces'_mean": {"r²SCAN+rVV10": -1.67, "one-shot HSE06": -1.68, "methods_agree_on_the_sign": "yes"}}, "r²SCAN+rVV10_structure": {"about": "Coordinations are Hoppe's effective ones, with their weighted bond lengths. An anion's charge is Bader's, with its hydrogens'. A face's anions are those down to 1.2 Å under its outer layer of cations.", "space_group_within_0.05_A": "P2/c", "its_cut_leaves_two_like_faces": true, "the_crystal": {"coordination": 6.0, "bond_A": 2.015, "bader_charge_e": 2.47, "anions": ["4 N on 6 cations at 2.01 Å, -2.47 e"]}, "layers_of_cations_from_the_top": {"coordination": [4.6, 5.8, 5.9, 6.0, 6.0, 6.0, 6.0, 5.9, 5.8, 4.6], "bond_A": [1.952, 1.98, 2.017, 2.013, 2.015, 2.015, 2.013, 2.017, 1.98, 1.951], "bader_charge_e": [2.43, 2.47, 2.47, 2.47, 2.47, 2.47, 2.47, 2.47, 2.47, 2.43]}, "spacings_between_them_A": [1.307, 1.494, 1.398, 1.439, 1.414, 1.439, 1.398, 1.494, 1.307], "their_changes_from_the_crystal's_percent": [-8.3, 4.9, -1.9, 1.0, -0.8, 1.0, -1.9, 4.8, -8.3], "each_face's_anions_and_any_foreign_ones_inside": {"top": ["2 N on 4 cations at 1.91 Å, -2.34 e", "2 NH2 on 2 cations at 1.95 Å, -0.81 e", "2 O on 4 cations at 2.00 Å, -1.70 e"], "bottom": ["2 N on 4 cations at 1.91 Å, -2.34 e", "2 NH2 on 2 cations at 1.95 Å, -0.81 e", "2 O on 4 cations at 2.01 Å, -1.70 e"]}, "cell_A": [[5.699, 0.0, 0.0], [0.0, 8.06, 0.0], [0.0, 0.0, 30.7]], "fractional_positions": {"H": "0.7429 0.6034 0.7719; 0.2423 0.1034 0.7719; 0.7559 0.3963 0.7719; 0.2565 0.8963 0.7719; 0.5050 0.1454 0.2285; 0.0056 0.6454 0.2285; 0.9917 0.8525 0.2281; 0.4922 0.3525 0.2281", "N": "0.7494 0.4999 0.7532; 0.2494 0.9999 0.7532; 0.9995 0.2495 0.7064; 0.4997 0.7503 0.7064; 0.2496 0.4999 0.6661; 0.7496 0.9999 0.6659; 0.7495 0.4999 0.6614; 0.2495 0.9999 0.6614; 0.9996 0.7498 0.6161; 0.4996 0.2500 0.6161; 0.4996 0.7498 0.6153; 0.9996 0.2500 0.6153; 0.2496 0.4999 0.5705; 0.7496 0.9999 0.5705; 0.7496 0.4999 0.5694; 0.2496 0.9999 0.5694; 0.9996 0.7499 0.5234; 0.4996 0.2499 0.5234; 0.4996 0.7499 0.5229; 0.9996 0.2499 0.5229; 0.2496 0.4999 0.4773; 0.7496 0.9999 0.4773; 0.7496 0.4999 0.4768; 0.2496 0.9999 0.4768; 0.9996 0.7499 0.4308; 0.4996 0.2499 0.4308; 0.4996 0.7499 0.4297; 0.9996 0.2499 0.4297; 0.2496 0.4998 0.3849; 0.7496 0.0000 0.3849; 0.7496 0.4997 0.3841; 0.2496 0.9999 0.3841; 0.9993 0.7498 0.3388; 0.4993 0.2498 0.3387; 0.5000 0.7498 0.3343; 0.0000 0.2498 0.3341; 0.2497 0.5007 0.2938; 0.7495 0.9999 0.2938; 0.4987 0.2495 0.2469; 0.9987 0.7495 0.2469", "Al": "0.9821 0.4850 0.7068; 0.5169 0.5149 0.7068; 0.4822 0.9862 0.7068; 0.0169 0.0136 0.7067; 0.2492 0.2528 0.6642; 0.2499 0.7470 0.6642; 0.7493 0.7532 0.6642; 0.7498 0.2466 0.6642; 0.4967 0.9998 0.6155; 0.9966 0.4998 0.6155; 0.5026 0.5000 0.6155; 0.0025 0.0000 0.6155; 0.2496 0.2500 0.5700; 0.2497 0.7498 0.5700; 0.7496 0.7500 0.5700; 0.7497 0.2498 0.5700; 0.4992 0.9999 0.5231; 0.9992 0.4999 0.5231; 0.5001 0.4999 0.5231; 0.0001 0.9999 0.5231; 0.2492 0.7499 0.4771; 0.7501 0.7499 0.4771; 0.7492 0.2499 0.4771; 0.2501 0.2499 0.4771; 0.4997 0.9998 0.4302; 0.4995 0.4999 0.4302; 0.9997 0.4998 0.4302; 0.9995 0.0000 0.4302; 0.7465 0.2498 0.3847; 0.2467 0.7497 0.3847; 0.7524 0.7500 0.3846; 0.2525 0.2500 0.3846; 0.4994 0.5031 0.3360; 0.4998 0.9968 0.3360; 0.9999 0.4972 0.3360; 0.9994 0.0027 0.3360; 0.7667 0.7643 0.2934; 0.2322 0.7367 0.2934; 0.2668 0.2657 0.2934; 0.7321 0.2354 0.2934", "O": "0.4996 0.2490 0.7038; 0.9995 0.7506 0.7038; 0.7495 0.4995 0.2963; 0.2497 0.9976 0.2963"}}, "run_times": ["a crystal's r²SCAN+rVV10 relaxation in VASP, with steps from PET-MAD, 2 runs (2 to 4 atoms): 84 to 162 s each on 8 vCPUs (AMD EPYC).", "a search of the faces with the learned potential PET-MAD, 5 runs (20 to 92 atoms): 117 to 538 s each on 16 vCPUs (AMD EPYC).", "a film's r²SCAN+rVV10 relaxation in VASP, with steps from PET-MAD (20 atoms): 278 s on 16 vCPUs (AMD EPYC).", "a film's r²SCAN+rVV10 relaxation in VASP, with steps from PET-MAD, 8 runs (92 atoms): 558 to 1,162 s each on 32 vCPUs (AMD EPYC, Intel Xeon).", "relaxations with the learned potential PET-MAD, 3 runs (20 to 92 atoms): 31 to 59 s each on 8 vCPUs (AMD EPYC, Intel Xeon).", "a film's single points in VASP, in r²SCAN+rVV10, r²SCAN, PBEsol and the LDA, with Bader's charges by critic2 (92 atoms): 1,056 s on 32 vCPUs (Intel Xeon).", "a film's one-shot HSE06 single point in VASP, after one in r²SCAN+rVV10 (92 atoms): 726 s on 32 vCPUs (Intel Xeon).", "a crystal's single points in VASP, in r²SCAN+rVV10, r²SCAN, PBEsol and the LDA, with Bader's charges by critic2, 4 runs (2 to 8 atoms): 77 to 229 s each on 8 vCPUs (AMD EPYC).", "a crystal's one-shot HSE06 single point in VASP, after one in r²SCAN+rVV10, 4 runs (2 to 8 atoms): 55 to 192 s each on 8 vCPUs (AMD EPYC).", "a film's single points in VASP, in r²SCAN+rVV10, r²SCAN, PBEsol and the LDA, with Bader's charges by critic2 (20 atoms): 187 s on 16 vCPUs (Intel Xeon).", "a film's one-shot HSE06 single point in VASP, after one in r²SCAN+rVV10 (20 atoms): 200 s on 16 vCPUs (AMD EPYC).", "a film's HSE06 single point in VASP, after one in r²SCAN+rVV10 (20 atoms): 721 s on 32 vCPUs (AMD EPYC).", "a crystal's HSE06 single point in VASP, after one in r²SCAN+rVV10 (2 atoms): 517 s on 16 vCPUs (AMD EPYC).", "a molecule's r²SCAN+rVV10 relaxation in VASP, and its single points in the other functionals (3 atoms): 457 s on 16 vCPUs (AMD EPYC)."]}